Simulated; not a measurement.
{"formula": "Cs2TeI6", "space_group": "Fm-3m", "property": "formation and cohesive energy", "units": {"formation energy": "eV per atom", "cohesive energy": "eV per atom"}, "notes": ["The measured volume is a single paper's, mostly at room temperature, and other papers' can differ from it by 1 or 2%.", "These energies are for 0 K, without zero-point motion, and without spin–orbit coupling unless their method names it.", "The starting structure is a calculated one from the Materials Project, with 9 atoms in the primitive cell.", "A method without structure_from relaxed the crystal itself. Its time sums all of its runs on this crystal, with any search of magnetic orders. A method with structure_from starts from that ground state, whose runs its time leaves out, and so does one with relaxed_again_from, which then relaxes the crystal by its own method. Runs on elements and free atoms, which many crystals share, are mostly left out too. Machines differ, so like runs' times can differ severalfold. K-points are counted before symmetry."], "calculated": {"the local density approximation": [{"method": "LDA", "program": "our DFT code", "notes": ["Its PAW files were made for PBE, and in tests two programs' LDA formation energies typically differed by 0.01 eV per atom, and by 0.02 in oxides."], "values": {"formation energy": -0.833}, "volume_above_measured_percent": -8.9, "vCPU_hours": 0.1, "longest_run": "Our DFT code, LDA relaxation (9 atoms, 5×5×5 k-mesh, 5 steps): 28 s on 4 vCPUs (Intel Xeon)"}], "GGAs": [{"method": "AM05", "program": "VASP 6.6.1", "values": {"formation energy": -0.809}, "volume_above_measured_percent": 6.9}, {"method": "BLYP", "program": "our DFT code", "values": {"formation energy": -0.83}, "volume_above_measured_percent": 26.0, "vCPU_hours": 0.11, "longest_run": "Our DFT code, BLYP relaxation (9 atoms, 3×3×3 k-mesh, 6 steps): 27 s on 4 vCPUs (Intel Xeon)"}, {"method": "PBE", "program": "VASP 6.6.1", "values": {"formation energy": -0.832}, "volume_above_measured_percent": 10.2}, {"method": "PBE", "program": "our DFT code", "values": {"formation energy": -0.833}, "volume_above_measured_percent": 10.4, "vCPU_hours": 0.1, "longest_run": "Our DFT code, PBE single point with band energies (9 atoms, 3×3×3 k-mesh, bands at 22 k-points): 26 s on 4 vCPUs (Intel Xeon)"}, {"method": "PBEsol", "program": "our DFT code", "values": {"formation energy": -0.826}, "volume_above_measured_percent": -2.5, "vCPU_hours": 0.1, "longest_run": "Our DFT code, PBEsol relaxation (9 atoms, 5×5×5 k-mesh, 5 steps): 31 s on 4 vCPUs (Intel Xeon)"}, {"method": "PBEsol", "program": "VASP 6.6.1", "values": {"formation energy": -0.825}, "volume_above_measured_percent": -2.4}, {"method": "revPBE", "program": "our DFT code", "values": {"formation energy": -0.823}, "volume_above_measured_percent": 27.4, "vCPU_hours": 0.12, "longest_run": "Our DFT code, revPBE relaxation (9 atoms, 3×3×3 k-mesh, 6 steps): 30 s on 4 vCPUs (Intel Xeon)"}, {"method": "RPBE", "program": "our DFT code", "values": {"formation energy": -0.825}, "volume_above_measured_percent": 30.2, "vCPU_hours": 0.12, "longest_run": "Our DFT code, RPBE relaxation (9 atoms, 3×3×3 k-mesh, 6 steps): 31 s on 4 vCPUs (Intel Xeon)"}], "GGAs with dispersion forces": [{"method": "BEEF-vdW", "program": "VASP 6.6.1", "values": {"formation energy": -0.869}, "volume_above_measured_percent": 14.7}, {"method": "optB86b-vdW", "program": "VASP 6.6.1", "values": {"formation energy": -0.865}, "volume_above_measured_percent": -0.9}, {"method": "optB88-vdW", "program": "VASP 6.6.1", "values": {"formation energy": -0.879}, "volume_above_measured_percent": 0.8}, {"method": "PBE+D3", "program": "our DFT code", "values": {"formation energy": -0.842}, "volume_above_measured_percent": -0.2, "vCPU_hours": 0.1, "longest_run": "Our DFT code, PBE+D3 relaxation (9 atoms, 5×5×5 k-mesh, 5 steps): 31 s on 4 vCPUs (Intel Xeon)"}, {"method": "rev-vdW-DF2", "program": "VASP 6.6.1", "values": {"formation energy": -0.851}, "volume_above_measured_percent": -0.4}, {"method": "revPBE+D3", "program": "our DFT code", "values": {"formation energy": -0.834}, "volume_above_measured_percent": 1.2, "vCPU_hours": 0.1, "longest_run": "Our DFT code, revPBE+D3 relaxation (9 atoms, 5×5×5 k-mesh, 5 steps): 32 s on 4 vCPUs (Intel Xeon)"}, {"method": "rVV10", "program": "VASP 6.6.1", "values": {"formation energy": -0.84}, "volume_above_measured_percent": 0.7}, {"method": "vdW-DF-cx", "program": "VASP 6.6.1", "values": {"formation energy": -0.857}, "volume_above_measured_percent": -2.0}, {"method": "vdW-DF2", "program": "VASP 6.6.1", "values": {"formation energy": -0.87}, "volume_above_measured_percent": 11.7}, {"method": "vdW-DF3-opt2", "program": "VASP 6.6.1", "values": {"formation energy": -0.848}, "volume_above_measured_percent": -2.0}], "meta-GGAs": [{"method": "LAK", "program": "VASP 6.6.1", "values": {"formation energy": -0.905}, "volume_above_measured_percent": 6.2}, {"method": "MS2", "program": "VASP 6.6.1", "values": {"formation energy": -0.877}, "volume_above_measured_percent": 4.5}, {"method": "revTPSS", "program": "VASP 6.6.1", "notes": ["In our tests this functional took one or more elements, which it isn't run on, to energies that seem too low by over 0.1 eV per atom. A compound could do the same."], "values": {"formation energy": -0.871}, "volume_above_measured_percent": 5.3}, {"method": "r²SCAN", "program": "our DFT code", "values": {"formation energy": -0.952, "cohesive energy": 2.19}, "volume_above_measured_percent": 5.3, "vCPU_hours": 0.12, "longest_run": "Our DFT code, r²SCAN single point with band energies (9 atoms, 3×3×3 k-mesh, bands at 22 k-points): 28 s on 4 vCPUs (Intel Xeon)"}, {"method": "r²SCAN", "program": "VASP 6.6.1", "values": {"formation energy": -0.952, "cohesive energy": 2.19}, "volume_above_measured_percent": 5.1}, {"method": "r²SCAN", "program": "ABINIT 10.8.3", "values": {"formation energy": -0.953}, "volume_above_measured_percent": 5.3}, {"method": "r²SCAN+D3", "program": "our DFT code", "values": {"formation energy": -0.953}, "volume_above_measured_percent": 1.3, "vCPU_hours": 0.12, "longest_run": "Our DFT code, r²SCAN+D3 relaxation (9 atoms, 3×3×3 k-mesh, 5 steps): 26 s on 4 vCPUs (Intel Xeon)"}, {"method": "r²SCAN+D4", "program": "our DFT code", "values": {"formation energy": -0.943}, "volume_above_measured_percent": 2.5, "vCPU_hours": 0.11, "longest_run": "Our DFT code, r²SCAN+D4 single point with band energies (9 atoms, 3×3×3 k-mesh, bands at 22 k-points): 30 s on 4 vCPUs (Intel Xeon)"}, {"method": "r²SCAN+rVV10", "program": "our DFT code", "values": {"formation energy": -0.954, "cohesive energy": 2.37}, "volume_above_measured_percent": -0.4, "vCPU_hours": 0.15, "longest_run": "Our DFT code, r²SCAN+rVV10 relaxation (9 atoms, 3×3×3 k-mesh, 6 steps): 32 s on 4 vCPUs (Intel Xeon)"}, {"method": "r²SCAN-L", "program": "VASP 6.6.1", "notes": ["In our tests this functional took one or more elements, which it isn't run on, to energies that seem too low by over 0.1 eV per atom. A compound could do the same."], "values": {"formation energy": -0.911}, "volume_above_measured_percent": 4.0}, {"method": "SCAN", "program": "VASP 6.6.1", "values": {"formation energy": -0.938}, "volume_above_measured_percent": 3.3}, {"method": "r²SCAN+rVV10, corrected for spin–orbit coupling", "program": "our DFT code", "structure_from": "r²SCAN+rVV10", "spin_orbit_shift_from": {"formation energy": "r²SCAN+rVV10+SOC in our DFT code"}, "values": {"formation energy": -0.941}, "vCPU_hours": 0.084, "longest_run": "Our DFT code, r²SCAN+rVV10+SOC single point with band energies (9 atoms, 16 k-points, with a search for the band edges over many further k-points): 10 s on 16 vCPUs (Intel Xeon)"}, {"method": "r²SCAN, corrected for spin–orbit coupling", "program": "our DFT code", "structure_from": "r²SCAN", "spin_orbit_shift_from": {"formation energy": "r²SCAN+SOC in our DFT code"}, "values": {"formation energy": -0.94}, "vCPU_hours": 0.13, "longest_run": "Our DFT code, r²SCAN+SOC single point with band energies (9 atoms, 16 k-points, with a search for the band edges over many further k-points): 23 s on 16 vCPUs (Intel Xeon)"}], "hybrid functionals": [{"method": "B3LYP", "program": "our DFT code", "values": {"formation energy": -0.886}, "volume_above_measured_percent": 18.9, "vCPU_hours": 0.62, "longest_run": "Our DFT code, B3LYP relaxation (9 atoms, 16 k-points, 5 steps): 47 s on 16 vCPUs (Intel Xeon)"}, {"method": "HSE06", "program": "our DFT code", "values": {"formation energy": -0.892}, "volume_above_measured_percent": 7.5, "vCPU_hours": 0.47, "longest_run": "Our DFT code, HSE06 relaxation (9 atoms, 16 k-points, 5 steps): 45 s on 16 vCPUs (Intel Xeon)"}, {"method": "HSE06", "program": "VASP 6.6.1", "values": {"formation energy": -0.901}, "volume_above_measured_percent": 8.0}, {"method": "HSE06+D3", "program": "our DFT code", "values": {"formation energy": -0.922}, "volume_above_measured_percent": -5.3, "vCPU_hours": 0.49, "longest_run": "Our DFT code, HSE06+D3 relaxation (9 atoms, 16 k-points, 5 steps): 59 s on 16 vCPUs (Intel Xeon)"}, {"method": "HSEsol", "program": "our DFT code", "values": {"formation energy": -0.896}, "volume_above_measured_percent": -1.6, "vCPU_hours": 0.7, "longest_run": "Our DFT code, HSEsol relaxation (9 atoms, 16 k-points, 5 steps): 90 s on 16 vCPUs (AMD EPYC)"}, {"method": "PBE0", "program": "our DFT code", "values": {"formation energy": -0.899}, "volume_above_measured_percent": 7.1, "vCPU_hours": 0.51, "longest_run": "Our DFT code, PBE0 single point with band energies (9 atoms, 3×3×3 k-mesh, bands at 2 k-points): 52 s on 16 vCPUs (Intel Xeon)"}, {"method": "r²SCAN0", "program": "our DFT code", "values": {"formation energy": -0.966}, "volume_above_measured_percent": 4.0, "vCPU_hours": 0.79, "longest_run": "Our DFT code, r²SCAN0 relaxation (9 atoms, 16 k-points, 4 steps): 2.2 min on 16 vCPUs (Intel Xeon)"}, {"method": "r²SCANh", "program": "our DFT code", "values": {"formation energy": -0.961}, "volume_above_measured_percent": 4.2, "vCPU_hours": 0.49, "longest_run": "Our DFT code, r²SCANh single point with band energies (9 atoms, 3×3×3 k-mesh, bands at 2 k-points): 46 s on 16 vCPUs (Intel Xeon)"}, {"method": "HSE06, corrected for spin–orbit coupling", "program": "our DFT code", "structure_from": "HSE06", "spin_orbit_shift_from": {"formation energy": "r²SCAN+SOC in our DFT code"}, "values": {"formation energy": -0.879}, "vCPU_hours": 0.52, "longest_run": "Our DFT code, HSE06+SOC single point with band energies (9 atoms, 2×2×2 k-mesh, bands at 1 k-point): 97 s on 16 vCPUs (Intel Xeon)"}]}, "without_a_value": [{"methods": ["OFR2 in VASP"], "why": "Our set-up doesn't run it."}]}